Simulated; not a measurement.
{"formula": "Ba4BiIr3O12", "space_group": "C2/m", "property": "electric field gradients and quadrupole couplings", "method": {"name": "r²SCAN", "program": "dft", "known_error": "These runs use the DFT code's usual PAW data, as the ground state did."}, "notes": ["Spin–orbit coupling is left out, which can move the gradients at and beside Bi and Ir. In our tests it moved some heavy elements' by next to nothing, and Bi's in Bi₂Se₃ by over half.", "The gradients are those of the magnetic state, whose order, uneven filling of the orbitals or slight distortion can give a site a gradient or an asymmetry that the structure's symmetry forbids. Where it makes a site's atoms differ, the largest is given. An NQR line leaves out the hyperfine field of that order, which would split it.", "The gradient at Ir depends on how its open d shell is filled, which spin–orbit coupling, left out here, can change. In our tests on four salts of Fe with nearly degenerate d orbitals, the splittings were mostly 1.6 to 3 times too large.", "The remaining notes are on the crystal's structure and ground state.", "Without a U, r²SCAN can turn an insulating oxide or halide with moments into a metal.", "The magnetic orders were compared without spin–orbit coupling, which is strong on Ir, and can change which is lowest.", "r²SCAN can give a metal moments that are too large, or that the real one lacks, and can choose the wrong order."], "caution": "Some of these results are doubtful; see the notes after them.", "structure": {"cell": {"a": 10.283, "b": 5.903, "c": 29.777, "beta": 93.54}, "sites": [["Ba", "4i", -0.0078, 0, 0.2837], ["Ba", "4i", 0.0008, 0, 0.1297], ["Ba", "4i", 0.3238, 0, 0.9514], ["Ba", "4i", 0.3315, 0, 0.7964], ["Ba", "4i", 0.3323, 0, 0.5369], ["Ba", "4i", 0.343, 0, 0.3825], ["Bi", "2a", 0, 0, 0], ["Bi", "4i", 0.3289, 0, 0.667], ["Ir", "2c", 0, 0, 0.5], ["Ir", "4i", 0.0147, 0, 0.4153], ["Ir", "4i", 0.3185, 0, 0.2516], ["Ir", "4i", 0.3344, 0, 0.1667], ["Ir", "4i", 0.3482, 0, 0.0819], ["O", "4i", 0.1264, 0, 0.6338], ["O", "4i", 0.1628, 0, 0.4649], ["O", "4i", 0.1739, 0, 0.2024], ["O", "4i", 0.2072, 0, 0.0336], ["O", "4i", 0.4548, 0, 0.2988], ["O", "4i", 0.4961, 0, 0.1317], ["O", "8j", 0.058, 0.265, 0.9492], ["O", "8j", 0.0763, 0.2273, 0.5455], ["O", "8j", 0.0951, 0.2652, 0.7883], ["O", "8j", 0.1071, 0.235, 0.3845], ["O", "8j", 0.2243, 0.2409, 0.2825], ["O", "8j", 0.2402, 0.2703, 0.8789]], "relaxed_in": "r²SCAN", "starting_structure": "a measured one from the Crystallography Open Database"}, "values": {"sites": {"Ba1": {"Vzz_1e21_V_per_m2": -3.4, "asymmetry": 0.94, "isotope": "137Ba", "quadrupole_coupling_size_MHz": 19.4, "highest_NQR_line_MHz": 11.0}, "Ba2": {"Vzz_1e21_V_per_m2": 7.41, "asymmetry": 0.31, "isotope": "137Ba", "quadrupole_coupling_size_MHz": 42.3, "highest_NQR_line_MHz": 21.5}, "Ba3": {"Vzz_1e21_V_per_m2": 5.15, "asymmetry": 0.17, "isotope": "137Ba", "quadrupole_coupling_size_MHz": 29.4, "highest_NQR_line_MHz": 14.8}, "Ba4": {"Vzz_1e21_V_per_m2": -7.61, "asymmetry": 1.0, "isotope": "137Ba", "quadrupole_coupling_size_MHz": 43.4, "highest_NQR_line_MHz": 25.0}, "Ba5": {"Vzz_1e21_V_per_m2": 8.51, "asymmetry": 0.29, "isotope": "137Ba", "quadrupole_coupling_size_MHz": 48.5, "highest_NQR_line_MHz": 24.6}, "Ba6": {"Vzz_1e21_V_per_m2": 5.11, "asymmetry": 0.14, "isotope": "137Ba", "quadrupole_coupling_size_MHz": 29.2, "highest_NQR_line_MHz": 14.6}, "Bi1": {"Vzz_1e21_V_per_m2": 4.39, "asymmetry": 0.24, "Vzz_axis": "at 50° to its shortest bond (to O)", "isotope": "209Bi", "quadrupole_coupling_size_MHz": 44.8, "highest_NQR_line_MHz": 7.42}, "Bi2": {"Vzz_1e21_V_per_m2": 5.79, "asymmetry": 0.44, "Vzz_axis": "at 64° to its shortest bond (to O)", "isotope": "209Bi", "quadrupole_coupling_size_MHz": 59.1, "highest_NQR_line_MHz": 9.7}, "Ir1": {"Vzz_1e21_V_per_m2": 31.4, "asymmetry": 0.14, "isotope": "191Ir", "quadrupole_coupling_size_MHz": 619, "highest_NQR_line_MHz": 310}, "Ir2": {"Vzz_1e21_V_per_m2": 22.5, "asymmetry": 0.16, "isotope": "191Ir", "quadrupole_coupling_size_MHz": 445, "highest_NQR_line_MHz": 223}, "Ir3": {"Vzz_1e21_V_per_m2": -18.9, "asymmetry": 0.85, "isotope": "191Ir", "quadrupole_coupling_size_MHz": 372, "highest_NQR_line_MHz": 207}, "Ir4": {"Vzz_1e21_V_per_m2": 29.6, "asymmetry": 0.05, "isotope": "191Ir", "quadrupole_coupling_size_MHz": 584, "highest_NQR_line_MHz": 292}, "Ir5": {"Vzz_1e21_V_per_m2": 18.7, "asymmetry": 0.26, "isotope": "191Ir", "quadrupole_coupling_size_MHz": 368, "highest_NQR_line_MHz": 186}, "O1": {"Vzz_1e21_V_per_m2": 11.1, "asymmetry": 0.2, "isotope": "17O", "quadrupole_coupling_size_MHz": 6.86, "highest_NQR_line_MHz": 2.04}, "O2": {"Vzz_1e21_V_per_m2": -11.6, "asymmetry": 0.06, "isotope": "17O", "quadrupole_coupling_size_MHz": 7.15, "highest_NQR_line_MHz": 2.14}, "O3": {"Vzz_1e21_V_per_m2": -7.68, "asymmetry": 0.13, "isotope": "17O", "quadrupole_coupling_size_MHz": 4.75, "highest_NQR_line_MHz": 1.42}, "O4": {"Vzz_1e21_V_per_m2": 10.7, "asymmetry": 0.19, "isotope": "17O", "quadrupole_coupling_size_MHz": 6.64, "highest_NQR_line_MHz": 1.98}, "O5": {"Vzz_1e21_V_per_m2": 8.64, "asymmetry": 0.41, "isotope": "17O", "quadrupole_coupling_size_MHz": 5.35, "highest_NQR_line_MHz": 1.56}, "O6": {"Vzz_1e21_V_per_m2": -10.6, "asymmetry": 0.07, "isotope": "17O", "quadrupole_coupling_size_MHz": 6.55, "highest_NQR_line_MHz": 1.96}, "O7": {"Vzz_1e21_V_per_m2": 9.93, "asymmetry": 0.21, "isotope": "17O", "quadrupole_coupling_size_MHz": 6.15, "highest_NQR_line_MHz": 1.83}, "O8": {"Vzz_1e21_V_per_m2": -8.32, "asymmetry": 0.15, "isotope": "17O", "quadrupole_coupling_size_MHz": 5.15, "highest_NQR_line_MHz": 1.54}, "O9": {"Vzz_1e21_V_per_m2": -10.3, "asymmetry": 0.06, "isotope": "17O", "quadrupole_coupling_size_MHz": 6.37, "highest_NQR_line_MHz": 1.91}, "O10": {"Vzz_1e21_V_per_m2": 9.79, "asymmetry": 0.33, "isotope": "17O", "quadrupole_coupling_size_MHz": 6.06, "highest_NQR_line_MHz": 1.78}, "O11": {"Vzz_1e21_V_per_m2": 11.0, "asymmetry": 0.24, "isotope": "17O", "quadrupole_coupling_size_MHz": 6.82, "highest_NQR_line_MHz": 2.02}, "O12": {"Vzz_1e21_V_per_m2": -8.36, "asymmetry": 0.13, "isotope": "17O", "quadrupole_coupling_size_MHz": 5.18, "highest_NQR_line_MHz": 1.55}}}, "ground_state": {"method": "r²SCAN", "program": "dft", "energy_above_hull_meV_per_atom": 1, "magnetic_order": "antiferromagnetic", "kind_of_order_is_decided_in_this_method": false}, "notes_on_the_results": {"notes": ["The gradients are for atoms at rest. Vzz is the tensor's principal value of largest size. A coupling is the size of eQVzz/h, for the isotope's tabulated quadrupole moment Q (Stone, IAEA, INDC(NDS)-0833, 2021, and for Bi arXiv:2503.19488). A site's number counts its element's sites in the structure's order.", "By Löwdin's projections in the DFT code, Bi1's p orbital along the axis of Vzz holds 0.51 electrons, and the two across it 0.53 each on average; Bi2's p orbital along the axis of Vzz holds 0.51 electrons, and the two across it 0.53 each on average. These counts move charge from anions to cations, so they compare only between sites with like neighbours, and to about 0.03 electron. In our tests an imbalance of under 0.2 electron followed the gradient poorly.", "The gradient at Ir1, Ir2, Ir3, Ir4 and Ir5 is less sure than the known error says.", "At Ba1, Ba2, Ba3, Ba4, Ba5, Ba6, Ir1, Ir2, Ir3, Ir4, Ir5, O1, O2, O3, O4, O5, O6, O7, O8, O9, O10, O11 and O12, a coarser mesh of k-points may change the gradient by up to a quarter, or by 0.04 × 10²¹ V/m² where it is small.", "Where the asymmetry is near 1, Vzz's sign and axis say little.", "The remaining notes are on the crystal's structure and ground state.", "The magnetic order is undecided, since the lowest states are too close to rank with confidence.", "We don't give the band gap with spin–orbit coupling, which is in doubt."]}, "run_times": {"this_property": ["r²SCAN single point with electric field gradients (120 atoms, 75 k-points, spin-polarised): 6.6 min on 60 vCPUs (Intel Xeon).", "r²SCAN single point with electric field gradients on a coarser k-mesh as a check (120 atoms, 49 k-points, spin-polarised): 7.0 min on 60 vCPUs (Intel Xeon).", "r²SCAN single point (120 atoms, 75 k-points, spin-polarised): 29 min on 32 vCPUs (AMD EPYC).", "Together these used 29 vCPU-hours."]}}